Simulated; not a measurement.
{"material": "Ho on AlSb(110)", "family": "semiconductors under one contact", "design": {"semiconductor": "AlSb", "face": "(110)", "contact": "Ho"}, "name": "Ho on AlSb(110)", "semiconductor": "AlSb", "semiconductor_face": "(110)", "contact": "Ho", "contact_structure": "hcp", "contact_space_group": "P6_3/mmc", "spin": "none, so any magnetic order is left out", "terminating_element": null, "segregated_element": null, "method": "Periodic cells of alternating semiconductor and contact, each with two interfaces and its own orientation of the contact, which takes the strain. The learned potential PET-MAD chose each cell's endings and arrangement. Our DFT code then relaxed all but the semiconductor's middle in r²SCAN (PAW, 480 eV). A barrier joins r²SCAN's Fermi level to the bulk's HSE06 band edges through the electrostatic potential in that middle, with spin–orbit coupling in the valence edge. It and the interface energy are means of the cell's two interfaces. The interface energy is against the bulk semiconductor and the strained contact, whose strain energy is the learned potential's, at the chemical potentials given, which are in the middle of any range that is left free, and against the pure element for any added atoms. That with no reservoir has each cell at the potentials that favour it least, of those that the two crystals allow. A relaxation has settled once its forces are under 0.12 eV/Å and the next step promises under 0.03 eV, or once they are under 0.35 eV/Å and two steps have gained under 0.03 eV.", "check_against_measurements": {"summary": "The calculated electron barriers were compared with 84 published values, for cleanly laid metals and a few silicides on 16 semiconductors, and their difference between two semiconductors under one contact was 0.42 eV off (root mean square), or 0.38 eV without two partly finished cases. Diamond, SiC, GaN and ZnO were then set aside, as their barriers had been 0.6 to 1.2 eV off in separate checks of changing the contact, and on the other eleven it was 0.30 eV off, against 0.58 eV for predicting none, with barriers that were 0.16 eV too low on average, and nearly 0.4 eV on ZnS, ZnTe and CdTe. The difference between two contacts on one III–V crystal was worse than predicting none, and so was that between two nitrides or other such compounds on Si or Ge. On Ge, counting a later comparison, six of the seven contacts that were calculated under 0.35 eV measure 0.49 to 0.60. The ordered alloys, InAs, GaSb, AlSb, AlP, BP, BAs, BeTe, CdSe, the polar faces of CdS, compound contacts on any of these but Si and Ge, hole barriers, interface energies and the effect of changing the face are unchecked.", "properties": {"electron barrier": {"bar": "missed, with an error in a change of 0.42 eV, against a bar of 0.40 and 1.50 for predicting no change, once two partly finished cases are counted", "least_change_taken_as_resolved": "0.45 eV"}}, "failed": {"a barrier's change between two contacts on one III–V crystal": "an error in a change of 0.22 eV, against a bar of 0.40 and 0.17 for predicting no change", "a barrier's change between two nitrides or other such compounds on Si or Ge": "an error in a change of 0.36 eV, against a bar of 0.40 and 0.26 for predicting no change"}}, "known_limit": "Where our DFT code holds a lanthanide's 4f shell in the core, it uses pslibrary's PAW files with an added f projector. That projector was set by agreement with VASP, so a repeat in VASP isn't wholly independent.", "notes": ["the 4f electrons of Ho are held in the core, as for a trivalent atom", "every interface is clean and at 0 K; the search lets the outer 3 to 4 Å of each crystal mix, which for a reactive metal can take up most or all of the contact, as that may be only 11 Å thick", "the search is short and can miss the lowest arrangement, and the barriers have no image lowering or band bending", "the k-mesh is shifted to leave out the zone's centre, so states at a band's very edge aren't sampled; a negative barrier means that the Fermi level lies in the band, and its size is rough", "VASP supplied the band edges' small steps from the k-mesh to the true extrema, and the spin–orbit shift", "the learned potential was given Y in place of Ho"], "caution": "Some of these results are doubtful; see the notes after them.", "electron_barrier_eV": 0.7, "hole_barrier_eV": 0.87, "hse06_band_gap_eV": 1.57, "interface_energy_J_per_m2": -1.91, "interface_energy_with_no_reservoir_J_per_m2": -1.79, "values_are": "means over the cells", "cells_without_a_result": 0, "barrier_standard_error_eV": 0.23, "barrier_standard_error_is": "from the difference between a cell's two interfaces", "chemical_potentials_against_the_elements_eV": {"Al": -0.27, "Sb": -0.27, "Ho": 0.0}, "cells": [{"contact_face": "(0001)", "contact_strains_percent": [-1.1, -3.1], "area_angstrom2": 108.0, "formula": "Al49Ho61Sb55", "electron_barrier_eV": 0.7, "hole_barrier_eV": 0.87, "interface_energy_J_per_m2": -1.91, "rough_electron_barriers_at_the_semiconductors_upper_and_lower_faces_from_the_field_in_its_middle_eV": [0.47, 0.93], "depth_of_the_deepest_atom_whose_bonding_differs_from_the_bulks_angstrom": 4.4, "k_mesh": [4, 2, 1], "largest_force_eV_per_angstrom": 0.094, "relaxation_settled": true, "thickest_mixed_layer_angstrom": 5.3, "contact_atoms": 61, "contact_atoms_over_3.6_angstrom_from_the_semiconductors": 20, "structure_from_the_learned_potential": {"lattice_angstrom": [[0.0, 6.18, 0.0], [-17.48, 0.0, 0.0], [2.229, -2.396, 45.386]], "species": ["Ho", "Ho", "Ho", "Ho", "Ho", "Ho", "Ho", "Ho", "Ho", "Ho", "Sb", "Al", "Sb", "Al", "Sb", "Ho", "Ho", "Ho", "Ho", "Sb", "Ho", "Ho", "Sb", "Ho", "Sb", "Al", "Sb", "Ho", "Ho", "Sb", "Sb", "Al", "Ho", "Sb", "Al", "Sb", "Al", "Sb", "Sb", "Al", "Al", "Al", "Sb", "Al", "Al", "Sb", "Al", "Sb", "Sb", "Al", "Sb", "Al", "Al", "Al", "Al", "Al", "Sb", "Sb", "Sb", "Sb", "Al", "Al", "Al", "Al", "Sb", "Sb", "Sb", "Sb", "Al", "Al", "Al", "Al", "Sb", "Sb", "Sb", "Sb", "Al", "Al", "Al", "Al", "Sb", "Sb", "Sb", "Sb", "Al", "Al", "Al", "Al", "Sb", "Sb", "Sb", "Sb", "Al", "Al", "Al", "Al", "Sb", "Sb", "Sb", "Sb", "Al", "Sb", "Al", "Al", "Sb", "Al", "Sb", "Sb", "Al", "Al", "Sb", "Sb", "Sb", "Al", "Sb", "Ho", "Ho", "Ho", "Al", "Sb", "Al", "Ho", "Ho", "Ho", "Ho", "Al", "Ho", "Ho", "Ho", "Ho", "Sb", "Sb", "Sb", "Sb", "Al", "Ho", "Ho", "Ho", "Ho", "Ho", "Ho", "Ho", "Ho", "Ho", "Ho", "Ho", "Ho", "Ho", "Ho", "Ho", "Ho", "Ho", "Ho", "Ho", "Ho", "Ho", "Ho", "Ho", "Ho", "Ho", "Ho", "Ho", "Ho", "Ho", "Ho"], "cartesian_positions_angstrom": [[-2.958, 3.841, -19.788], [-0.943, 0.451, -19.759], [-6.299, 3.616, -19.639], [-14.947, 0.094, -19.496], [-11.36, 0.229, -19.443], [-9.574, 3.424, -19.298], [-4.443, 0.684, -19.293], [-16.946, 3.429, -19.047], [-13.092, 3.334, -18.938], [-7.862, 0.307, -17.826], [-2.222, 2.166, -17.359], [-5.17, 4.922, -17.146], [-15.022, 1.842, -16.955], [-7.361, 3.272, -16.934], [-10.731, 1.801, -16.833], [-2.093, 5.39, -16.797], [-10.849, 4.898, -16.257], [-15.39, 4.888, -16.167], [-5.022, 1.702, -15.608], [-8.255, 5.163, -14.655], [-12.841, 1.792, -14.568], [-1.267, 2.822, -14.547], [-3.956, 4.549, -14.529], [-8.71, 2.079, -14.444], [-0.228, 5.964, -14.433], [-15.949, 1.911, -14.377], [-13.05, 4.849, -14.173], [-15.805, 4.411, -12.514], [-6.1, 4.731, -12.481], [-6.315, 1.654, -12.32], [-10.752, 1.762, -12.104], [-8.665, 0.138, -12.023], [-2.094, 5.669, -12.021], [-14.881, 1.367, -11.935], [-12.681, 6.116, -11.822], [-1.104, 2.615, -11.622], [-17.3, 4.91, -10.081], [-8.546, 4.632, -9.904], [-4.316, 4.828, -9.879], [-6.336, 2.991, -9.865], [-15.353, 3.102, -9.797], [-10.777, 3.104, -9.8], [-12.997, 4.553, -9.719], [-1.989, 3.606, -9.298], [-0.128, 6.024, -7.716], [-15.383, 1.484, -7.677], [-8.712, 6.158, -7.656], [-10.882, 1.524, -7.66], [-6.567, 1.561, -7.655], [-13.128, 0.037, -7.62], [-2.197, 1.552, -7.624], [-4.398, 0.05, -7.606], [-10.925, 3.09, -5.463], [-6.555, 3.09, -5.463], [-2.185, 3.09, -5.463], [-15.295, 3.09, -5.463], [-13.11, 4.635, -5.463], [-8.74, 4.635, -5.463], [-4.37, 4.635, -5.463], [0.0, 4.635, -5.463], [-8.74, 0.0, -3.278], [-4.37, 0.0, -3.278], [0.0, 0.0, -3.278], [-13.11, 0.0, -3.278], [-10.925, 1.545, -3.278], [-6.555, 1.545, -3.278], [-2.185, 1.545, -3.278], [-15.295, 1.545, -3.278], [-6.555, 3.09, -1.092], [-2.185, 3.09, -1.092], [-15.295, 3.09, -1.092], [-10.925, 3.09, -1.092], [-8.74, 4.635, -1.092], [-4.37, 4.635, -1.092], [0.0, 4.635, -1.092], [-13.11, 4.635, -1.092], [-4.37, 0.0, 1.092], [0.0, 0.0, 1.092], [-13.11, 0.0, 1.092], [-8.74, 0.0, 1.092], [-6.555, 1.545, 1.092], [-2.185, 1.545, 1.092], [-15.295, 1.545, 1.092], [-10.925, 1.545, 1.092], [-2.185, 3.09, 3.278], [-15.295, 3.09, 3.278], [-10.925, 3.09, 3.278], [-6.555, 3.09, 3.278], [-4.37, 4.635, 3.278], [0.0, 4.635, 3.278], [-13.11, 4.635, 3.278], [-8.74, 4.635, 3.278], [0.0, 0.0, 5.463], [-13.11, 0.0, 5.463], [-8.74, 0.0, 5.463], [-4.37, 0.0, 5.463], [-2.185, 1.545, 5.463], [-15.295, 1.545, 5.463], [-10.925, 1.545, 5.463], [-6.555, 1.545, 5.463], [-15.286, 3.128, 7.61], [-13.053, 4.63, 7.618], [-2.126, 3.069, 7.609], [-6.706, 3.068, 7.625], [-17.431, 4.73, 7.672], [-10.863, 2.975, 7.66], [-4.411, 4.641, 7.678], [-8.815, 4.741, 7.794], [-4.432, 0.396, 9.565], [-13.58, 0.093, 9.672], [-2.151, 1.702, 9.962], [-6.729, 1.688, 9.982], [-11.081, 1.576, 10.001], [-16.146, 5.574, 10.079], [-15.395, 2.075, 10.053], [-1.792, 4.798, 10.209], [-10.967, 4.672, 10.329], [-7.052, 4.776, 10.398], [-13.914, 4.811, 11.795], [-4.362, 5.013, 11.927], [-17.224, 4.72, 12.214], [-8.916, 1.681, 12.334], [-13.292, 1.748, 12.371], [-17.462, 1.612, 12.391], [-4.459, 1.944, 12.396], [-8.981, 4.772, 12.618], [-11.726, 4.803, 13.945], [-2.068, 4.904, 13.991], [-6.386, 4.896, 14.174], [-15.338, 4.922, 14.426], [-11.165, 1.725, 14.595], [-2.229, 1.842, 14.538], [-6.592, 1.79, 14.765], [-15.343, 1.814, 14.862], [-9.051, 3.576, 15.007], [-9.073, 0.213, 16.327], [-4.041, 3.212, 16.753], [-0.338, 3.209, 16.767], [-12.792, 0.3, 16.919], [-2.223, 0.146, 17.205], [-5.686, 0.118, 17.349], [-10.866, 3.435, 17.395], [-14.32, 3.396, 17.387], [-7.434, 3.374, 17.506], [-16.232, 0.156, 17.398], [-0.468, 1.235, 20.018], [-16.224, 4.261, 20.096], [-4.003, 1.266, 20.007], [-2.223, 4.271, 19.886], [-7.536, 1.142, 20.106], [-5.627, 4.263, 20.223], [-10.928, 1.156, 20.03], [-9.151, 4.294, 20.348], [-14.364, 1.169, 20.126], [-12.675, 4.331, 20.285], [-0.552, 3.34, 22.845], [-16.2, 0.206, 22.968], [-3.922, 3.278, 23.056], [-2.258, 0.165, 22.834], [-7.313, 3.159, 23.189], [-5.761, 0.106, 22.949], [-10.902, 3.101, 23.095], [-9.237, 0.117, 23.173], [-14.468, 3.156, 22.988], [-12.723, 0.098, 23.305]]}, "structure_relaxed_in_r2scan": {"lattice_angstrom": [[0.0, 6.18, 0.0], [-17.48, 0.0, 0.0], [2.166, -2.224, 44.81]], "species": ["Ho", "Ho", "Ho", "Ho", "Ho", "Ho", "Ho", "Ho", "Ho", "Ho", "Sb", "Al", "Sb", "Al", "Sb", "Ho", "Ho", "Ho", "Ho", "Sb", "Ho", "Ho", "Sb", "Ho", "Sb", "Al", "Sb", "Ho", "Ho", "Sb", "Sb", "Al", "Ho", "Sb", "Al", "Sb", "Al", "Sb", "Sb", "Al", "Al", "Al", "Sb", "Al", "Al", "Sb", "Al", "Sb", "Sb", "Al", "Sb", "Al", "Al", "Al", "Al", "Al", "Sb", "Sb", "Sb", "Sb", "Al", "Al", "Al", "Al", "Sb", "Sb", "Sb", "Sb", "Al", "Al", "Al", "Al", "Sb", "Sb", "Sb", "Sb", "Al", "Al", "Al", "Al", "Sb", "Sb", "Sb", "Sb", "Al", "Al", "Al", "Al", "Sb", "Sb", "Sb", "Sb", "Al", "Al", "Al", "Al", "Sb", "Sb", "Sb", "Sb", "Al", "Sb", "Al", "Al", "Sb", "Al", "Sb", "Sb", "Al", "Al", "Sb", "Sb", "Sb", "Al", "Sb", "Ho", "Ho", "Ho", "Al", "Sb", "Al", "Ho", "Ho", "Ho", "Ho", "Al", "Ho", "Ho", "Ho", "Ho", "Sb", "Sb", "Sb", "Sb", "Al", "Ho", "Ho", "Ho", "Ho", "Ho", "Ho", "Ho", "Ho", "Ho", "Ho", "Ho", "Ho", "Ho", "Ho", "Ho", "Ho", "Ho", "Ho", "Ho", "Ho", "Ho", "Ho", "Ho", "Ho", "Ho", "Ho", "Ho", "Ho", "Ho", "Ho"], "cartesian_positions_angstrom": [[-2.936, 3.848, -19.699], [-0.939, 0.399, -19.654], [-6.306, 3.69, -19.56], [-14.916, 0.022, -19.352], [-11.38, 0.134, -19.371], [-9.643, 3.394, -19.124], [-4.471, 0.7, -19.236], [-16.973, 3.449, -18.959], [-13.129, 3.265, -18.773], [-7.904, 0.332, -17.791], [-2.276, 2.073, -17.338], [-5.199, 4.948, -17.09], [-15.198, 1.828, -16.862], [-7.315, 3.259, -16.882], [-10.83, 1.768, -16.729], [-2.116, 5.302, -16.738], [-10.946, 4.875, -16.24], [-15.365, 4.853, -16.144], [-4.953, 1.749, -15.575], [-8.5, 5.07, -14.495], [-12.977, 1.719, -14.512], [-1.232, 2.701, -14.615], [-4.079, 4.64, -14.567], [-8.712, 1.986, -14.448], [-0.207, 5.789, -14.409], [-16.016, 1.8, -14.211], [-13.062, 4.785, -14.102], [-15.754, 4.467, -12.463], [-6.184, 4.753, -12.48], [-6.366, 1.627, -12.291], [-10.833, 1.777, -12.116], [-8.767, 0.157, -11.951], [-2.176, 5.223, -12.057], [-14.996, 1.368, -11.79], [-12.76, 6.153, -11.781], [-2.358, 2.056, -12.042], [-17.48, 4.803, -10.018], [-8.603, 4.603, -9.89], [-4.388, 4.739, -9.879], [-6.384, 2.96, -9.852], [-15.46, 3.148, -9.696], [-10.855, 3.109, -9.811], [-13.079, 4.555, -9.716], [-2.096, 3.235, -9.664], [0.02, 6.054, -7.776], [-15.307, 1.519, -7.606], [-8.684, 6.152, -7.664], [-10.857, 1.527, -7.657], [-6.531, 1.529, -7.632], [-13.092, 0.041, -7.624], [-2.138, 1.525, -7.616], [-4.338, 0.018, -7.645], [-10.925, 3.09, -5.463], [-6.555, 3.09, -5.463], [-2.185, 3.09, -5.463], [-15.295, 3.09, -5.463], [-13.11, 4.635, -5.463], [-8.74, 4.635, -5.463], [-4.37, 4.635, -5.463], [0.0, 4.635, -5.463], [-8.74, 0.0, -3.278], [-4.37, 0.0, -3.278], [0.0, 0.0, -3.278], [-13.11, 0.0, -3.278], [-10.925, 1.545, -3.278], [-6.555, 1.545, -3.278], [-2.185, 1.545, -3.278], [-15.295, 1.545, -3.278], [-6.555, 3.09, -1.092], [-2.185, 3.09, -1.092], [-15.295, 3.09, -1.092], [-10.925, 3.09, -1.092], [-8.74, 4.635, -1.092], [-4.37, 4.635, -1.092], [0.0, 4.635, -1.092], [-13.11, 4.635, -1.092], [-4.37, 0.0, 1.092], [0.0, 0.0, 1.092], [-13.11, 0.0, 1.092], [-8.74, 0.0, 1.092], [-6.555, 1.545, 1.092], [-2.185, 1.545, 1.092], [-15.295, 1.545, 1.092], [-10.925, 1.545, 1.092], [-2.185, 3.09, 3.278], [-15.295, 3.09, 3.278], [-10.925, 3.09, 3.278], [-6.555, 3.09, 3.278], [-4.37, 4.635, 3.278], [0.0, 4.635, 3.278], [-13.11, 4.635, 3.278], [-8.74, 4.635, 3.278], [0.0, 0.0, 5.463], [-13.11, 0.0, 5.463], [-8.74, 0.0, 5.463], [-4.37, 0.0, 5.463], [-2.185, 1.545, 5.463], [-15.295, 1.545, 5.463], [-10.925, 1.545, 5.463], [-6.555, 1.545, 5.463], [-15.284, 3.144, 7.645], [-13.034, 4.635, 7.611], [-2.132, 3.061, 7.647], [-6.643, 3.058, 7.648], [-17.458, 4.716, 7.678], [-10.863, 2.977, 7.667], [-4.388, 4.663, 7.694], [-8.78, 4.71, 7.763], [-4.395, 0.378, 9.623], [-13.579, 0.06, 9.718], [-2.131, 1.749, 10.023], [-6.691, 1.729, 10.016], [-11.016, 1.637, 10.022], [-16.107, 5.56, 10.152], [-15.296, 2.146, 10.119], [-1.752, 4.855, 10.292], [-10.906, 4.754, 10.257], [-6.98, 4.826, 10.343], [-13.986, 4.619, 11.703], [-4.359, 5.034, 11.973], [-17.2, 4.693, 12.302], [-8.866, 1.707, 12.286], [-13.279, 1.648, 12.422], [-17.445, 1.609, 12.368], [-4.428, 1.971, 12.398], [-8.944, 4.797, 12.519], [-11.691, 4.773, 13.872], [-2.089, 4.985, 14.012], [-6.428, 4.925, 14.181], [-15.183, 4.918, 14.418], [-11.078, 1.686, 14.537], [-2.186, 1.911, 14.482], [-6.599, 1.814, 14.716], [-15.316, 1.824, 14.809], [-9.07, 3.621, 14.923], [-9.076, 0.209, 16.421], [-4.074, 3.236, 16.575], [-0.305, 3.227, 16.627], [-12.844, 0.309, 16.742], [-2.259, 0.174, 17.108], [-5.693, 0.082, 17.252], [-10.957, 3.477, 17.208], [-14.4, 3.438, 17.37], [-7.442, 3.374, 17.411], [-16.275, 0.095, 17.26], [-0.478, 1.361, 19.781], [-16.262, 4.359, 19.978], [-4.059, 1.383, 19.808], [-2.26, 4.372, 19.627], [-7.587, 1.115, 19.91], [-5.656, 4.346, 20.03], [-10.957, 1.168, 19.797], [-9.207, 4.315, 20.121], [-14.368, 1.177, 19.885], [-12.665, 4.39, 20.084], [-0.624, 3.464, 22.497], [-16.226, 0.326, 22.611], [-3.917, 3.396, 22.669], [-2.302, 0.266, 22.438], [-7.299, 3.148, 22.781], [-5.799, 0.074, 22.717], [-10.947, 3.099, 22.749], [-9.274, 0.179, 22.843], [-14.504, 3.195, 22.632], [-12.761, 0.152, 22.942]]}}], "notes_on_the_results": {"notes": ["in cell 1 the two interfaces together are rich in the semiconductor's anions, as the search could choose among a face's endings and add atoms; a real contact with fewer to draw on could have another barrier", "in its cell the two crystals have mixed, so the interface isn't abrupt: the barrier there is that of the mixed layer found, and not of the contact's own crystal and face, and the interface energy includes the heat of that reaction, as far as this thin cell and short search let it go", "the search could add or remove atoms at the chemical potentials given, as if from a reservoir, and the interface energy includes what that gained; had the two crystals been their only source, with pure elements left over, the same cells would give −1.79 J/m², or less if those elements reacted in turn"]}, "run_times": ["structure search with the learned potential PET-MAD, 3 runs (114 to 165 atoms): 415 to 662 s each on 16 vCPUs (Intel Xeon).", "r²SCAN relaxation in our DFT code (165 atoms): 524 s on 16 vCPUs (AMD EPYC).", "r²SCAN single point in our DFT code (165 atoms): 432 s on 60 vCPUs (AMD EPYC)."]}